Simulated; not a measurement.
{"formula": "Ca2MgIr2Sn3", "space_group": "Cm", "property": "band gap", "method": {"name": "HSE06, without phonons or spin–orbit coupling", "program": "dft", "known_error": "In our tests HSE06 closed several narrow gaps, of up to 0.3 eV, and an optical one of 0.75 eV. A zero can also be false where the real crystal has a lower symmetry."}, "values": {"band_gap_eV": 0.0, "band_gap_with_spin_orbit_eV": null}, "structure": {"cell": {"a": 10.621, "b": 4.377, "c": 7.647, "beta": 90.49}, "sites": [["Ca", "2a", 0, 0, 0], ["Ca", "2a", 0.1323, 0, 0.5022], ["Mg", "2a", 0.4094, 0, 0.3038], ["Ir", "2a", 0.2799, 0, 0.9929], ["Ir", "2a", 0.8539, 0, 0.5104], ["Sn", "2a", 0.4212, 0, 0.6962], ["Sn", "2a", 0.7132, 0, 0.8049], ["Sn", "2a", 0.722, 0, 0.2064]], "relaxed_in": "r²SCAN", "starting_structure": "a calculated one from the Open Quantum Materials Database"}, "ground_state": {"method": "r²SCAN", "program": "dft", "energy_above_hull_meV_per_atom": 0, "band_gap_eV": 0.0, "band_gap_with_spin_orbit_eV": 0.0, "magnetic_order": "none"}, "notes_on_the_results": {"notes": ["HSE06 with spin–orbit coupling wasn't run, since so plain a metal would have no gap with it either."]}, "run_times": {"this_property": ["HSE06 single point with band energies (8 atoms, 72 k-points, bands at 6 k-points): 28 s on 16 vCPUs (AMD EPYC)."]}}